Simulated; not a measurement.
{"series": "insertion in a surface bond, as the face changes (reaction: GeH₂(g) + Cl* → GeH₂Cl*; crystal: Ge; cover of the other sites: Cl; at a surface Ge atom)", "what_changes": "the face", "about": "These values are gathered from the members' own records, and the series may have further members that aren't given here. A pair of members is compared in the methods that have both. The methods disagree on it if two put it in opposite orders, each by more than any stated margin, and it's otherwise too close to tell if one is within that margin. Signs are counted likewise. A percentage is null where the mean size is within the margin. Agreement between methods doesn't show that they're right.", "quantities": [{"quantity": "the barrier from the lowest earlier minimum on the surface to the saddle, in eV", "methods_and_checks": [{"for": ["(001)-2×1", "(110)"], "about": "Plane-wave PAW DFT on slabs in the DFT code, with no zero-point terms. A learned potential proposed the structures, r²SCAN+rVV10 converged them, and any other method is a single point on those. This sort of step hasn't been checked against measurements. Where 17 of our saddles' energies from the gas were set against experiments, mostly for small molecules on silicon and metals, r²SCAN+rVV10 was off by 0.38 eV on average (70% of their mean size), and too low in 16. On the same structures the error was 0.30 eV (55%) in rev-vdW-DF2, 0.28 eV (51%) in RPBE. RPBE has no dispersion term, so can put a state that dispersion binds, as it does a large adsorbed molecule, far too high. The methods' agreement is therefore also counted without it."}, {"for": ["(111)"], "about": "Plane-wave PAW DFT on slabs in the DFT code, with no zero-point terms. A learned potential proposed the structures, r²SCAN+rVV10 converged them, and any other method is a single point on those. This sort of step hasn't been checked against measurements. Where 17 of our saddles' energies from the gas were set against experiments, mostly for small molecules on silicon and metals, r²SCAN+rVV10 was off by 0.38 eV on average (70% of their mean size), and too low in 16. On the same structures the error was 0.30 eV (55%) in rev-vdW-DF2, 0.28 eV (51%) in RPBE. RPBE has no dispersion term, so can put a state that dispersion binds, as it does a large adsorbed molecule, far too high. The methods' agreement is therefore also counted without it. A value “on a cluster” is a hybrid's on the slab, corrected to the named method on a cluster that is cut from it, and so isn't independent of that hybrid's."}], "members": [{"member": "(001)-2×1", "note": "Its own record lists a doubt.", "r²SCAN+rVV10": 0.02, "HSE06-D3(BJ)": 0.02, "rev-vdW-DF2": 0.03, "RPBE": 0.02, "ωB97M-V": 0.06}, {"member": "(110)", "note": "No saddle was found, and the barrier is unknown."}, {"member": "(111)", "note": "Its own record lists a doubt. Its saddle is very loose, or another motion's.", "r²SCAN+rVV10": 0.36, "HSE06-D3(BJ)": 0.37, "rev-vdW-DF2": 0.44, "RPBE": 0.49, "ωB97M-V on a cluster": 0.29}], "agreement": {"margin": 0.03, "all methods but RPBE and ωB97M-V on a cluster": {"on_each_member's_sign": {"agree": 1, "disagree": 0, "too_close_to_tell": 1}, "on_each_pair's_order": {"agree": 1, "disagree": 0}}, "all methods": {"on_each_member's_sign": {"agree": 1, "disagree": 0, "too_close_to_tell": 1}, "on_each_pair's_order": {"agree": 1, "disagree": 0}}, "HSE06-D3(BJ) against r²SCAN+rVV10": {"on_each_member's_sign": {"agree": 1, "disagree": 0, "too_close_to_tell": 1}, "on_each_pair's_order": {"agree": 1, "disagree": 0}, "mean_difference": 0.005, "mean_absolute_difference_as_percent_of_the_mean_size": 2.6, "mean_absolute_difference_in_changes_between_members_as_percent_of_their_mean_size": 2.9}, "rev-vdW-DF2 against r²SCAN+rVV10": {"on_each_member's_sign": {"agree": 1, "disagree": 0, "too_close_to_tell": 1}, "on_each_pair's_order": {"agree": 1, "disagree": 0}, "mean_difference": 0.045, "mean_absolute_difference_as_percent_of_the_mean_size": 23.7, "mean_absolute_difference_in_changes_between_members_as_percent_of_their_mean_size": 20.6}, "RPBE against r²SCAN+rVV10": {"on_each_member's_sign": {"agree": 1, "disagree": 0, "too_close_to_tell": 1}, "on_each_pair's_order": {"agree": 1, "disagree": 0}, "mean_difference": 0.065, "mean_absolute_difference_as_percent_of_the_mean_size": 34.2, "mean_absolute_difference_in_changes_between_members_as_percent_of_their_mean_size": 38.2}}}, {"quantity": "the largest rise on the whole way from the reactants to the products, any desorption included, in eV", "methods_and_checks": [{"for": ["(001)-2×1", "(110)"], "about": "Plane-wave PAW DFT on slabs in the DFT code, with no zero-point terms. A learned potential proposed the structures, r²SCAN+rVV10 converged them, and any other method is a single point on those. This sort of step hasn't been checked against measurements. Where 17 of our saddles' energies from the gas were set against experiments, mostly for small molecules on silicon and metals, r²SCAN+rVV10 was off by 0.38 eV on average (70% of their mean size), and too low in 16. On the same structures the error was 0.30 eV (55%) in rev-vdW-DF2, 0.28 eV (51%) in RPBE. RPBE has no dispersion term, so can put a state that dispersion binds, as it does a large adsorbed molecule, far too high. The methods' agreement is therefore also counted without it."}, {"for": ["(111)"], "about": "Plane-wave PAW DFT on slabs in the DFT code, with no zero-point terms. A learned potential proposed the structures, r²SCAN+rVV10 converged them, and any other method is a single point on those. This sort of step hasn't been checked against measurements. Where 17 of our saddles' energies from the gas were set against experiments, mostly for small molecules on silicon and metals, r²SCAN+rVV10 was off by 0.38 eV on average (70% of their mean size), and too low in 16. On the same structures the error was 0.30 eV (55%) in rev-vdW-DF2, 0.28 eV (51%) in RPBE. RPBE has no dispersion term, so can put a state that dispersion binds, as it does a large adsorbed molecule, far too high. The methods' agreement is therefore also counted without it. A value “on a cluster” is a hybrid's on the slab, corrected to the named method on a cluster that is cut from it, and so isn't independent of that hybrid's."}], "members": [{"member": "(001)-2×1", "note": "Its own record lists a doubt.", "r²SCAN+rVV10": 0.02, "HSE06-D3(BJ)": 0.03, "rev-vdW-DF2": 0.03, "RPBE": 0.11, "ωB97M-V": 0.06}, {"member": "(110)", "note": "No saddle was found, and the barrier is unknown."}, {"member": "(111)", "note": "Its own record lists a doubt. Its saddle is very loose, or another motion's.", "r²SCAN+rVV10": 0.36, "HSE06-D3(BJ)": 0.37, "rev-vdW-DF2": 0.44, "RPBE": 0.49, "ωB97M-V on a cluster": 0.29}], "agreement": {"margin": 0.03, "all methods but RPBE and ωB97M-V on a cluster": {"on_each_member's_sign": {"agree": 1, "disagree": 0, "too_close_to_tell": 1}, "on_each_pair's_order": {"agree": 1, "disagree": 0}}, "all methods": {"on_each_member's_sign": {"agree": 1, "disagree": 0, "too_close_to_tell": 1}, "on_each_pair's_order": {"agree": 1, "disagree": 0}}, "HSE06-D3(BJ) against r²SCAN+rVV10": {"on_each_member's_sign": {"agree": 1, "disagree": 0, "too_close_to_tell": 1}, "on_each_pair's_order": {"agree": 1, "disagree": 0}, "mean_difference": 0.01, "mean_absolute_difference_as_percent_of_the_mean_size": 5.3, "mean_absolute_difference_in_changes_between_members_as_percent_of_their_mean_size": 0.0}, "rev-vdW-DF2 against r²SCAN+rVV10": {"on_each_member's_sign": {"agree": 1, "disagree": 0, "too_close_to_tell": 1}, "on_each_pair's_order": {"agree": 1, "disagree": 0}, "mean_difference": 0.045, "mean_absolute_difference_as_percent_of_the_mean_size": 23.7, "mean_absolute_difference_in_changes_between_members_as_percent_of_their_mean_size": 20.6}, "RPBE against r²SCAN+rVV10": {"on_each_member's_sign": {"agree": 1, "disagree": 0, "too_close_to_tell": 1}, "on_each_pair's_order": {"agree": 1, "disagree": 0}, "mean_difference": 0.11, "mean_absolute_difference_as_percent_of_the_mean_size": 57.9, "mean_absolute_difference_in_changes_between_members_as_percent_of_their_mean_size": 11.8}}}, {"quantity": "the saddle's energy from the gas, in eV", "methods_and_checks": [{"for": ["(001)-2×1", "(110)"], "about": "Plane-wave PAW DFT on slabs in the DFT code, with no zero-point terms. A learned potential proposed the structures, r²SCAN+rVV10 converged them, and any other method is a single point on those. This sort of step hasn't been checked against measurements. Where 17 of our saddles' energies from the gas were set against experiments, mostly for small molecules on silicon and metals, r²SCAN+rVV10 was off by 0.38 eV on average (70% of their mean size), and too low in 16. On the same structures the error was 0.30 eV (55%) in rev-vdW-DF2, 0.28 eV (51%) in RPBE. RPBE has no dispersion term, so can put a state that dispersion binds, as it does a large adsorbed molecule, far too high. The methods' agreement is therefore also counted without it."}, {"for": ["(111)"], "about": "Plane-wave PAW DFT on slabs in the DFT code, with no zero-point terms. A learned potential proposed the structures, r²SCAN+rVV10 converged them, and any other method is a single point on those. This sort of step hasn't been checked against measurements. Where 17 of our saddles' energies from the gas were set against experiments, mostly for small molecules on silicon and metals, r²SCAN+rVV10 was off by 0.38 eV on average (70% of their mean size), and too low in 16. On the same structures the error was 0.30 eV (55%) in rev-vdW-DF2, 0.28 eV (51%) in RPBE. RPBE has no dispersion term, so can put a state that dispersion binds, as it does a large adsorbed molecule, far too high. The methods' agreement is therefore also counted without it. A value “on a cluster” is a hybrid's on the slab, corrected to the named method on a cluster that is cut from it, and so isn't independent of that hybrid's."}], "members": [{"member": "(001)-2×1", "note": "Its own record lists a doubt.", "r²SCAN+rVV10": -0.71, "HSE06-D3(BJ)": -0.71, "rev-vdW-DF2": -0.64, "RPBE": 0.11, "ωB97M-V": -0.48}, {"member": "(110)", "note": "No saddle was found, and the barrier is unknown."}, {"member": "(111)", "note": "Its own record lists a doubt. Its saddle is very loose, or another motion's.", "r²SCAN+rVV10": -0.59, "HSE06-D3(BJ)": -0.6, "rev-vdW-DF2": -0.52, "RPBE": 0.3, "ωB97M-V on a cluster": -0.36}], "agreement": {"margin": 0.03, "all methods but RPBE and ωB97M-V on a cluster": {"on_each_member's_sign": {"agree": 2, "disagree": 0}, "on_each_pair's_order": {"agree": 1, "disagree": 0}}, "all methods": {"on_each_member's_sign": {"agree": 0, "disagree": 2}, "on_each_pair's_order": {"agree": 1, "disagree": 0}}, "HSE06-D3(BJ) against r²SCAN+rVV10": {"on_each_member's_sign": {"agree": 2, "disagree": 0}, "on_each_pair's_order": {"agree": 1, "disagree": 0}, "mean_difference": -0.005, "mean_absolute_difference_as_percent_of_the_mean_size": 0.8, "mean_absolute_difference_in_changes_between_members_as_percent_of_their_mean_size": 8.3}, "rev-vdW-DF2 against r²SCAN+rVV10": {"on_each_member's_sign": {"agree": 2, "disagree": 0}, "on_each_pair's_order": {"agree": 1, "disagree": 0}, "mean_difference": 0.07, "mean_absolute_difference_as_percent_of_the_mean_size": 10.8, "mean_absolute_difference_in_changes_between_members_as_percent_of_their_mean_size": 0.0}, "RPBE against r²SCAN+rVV10": {"on_each_member's_sign": {"agree": 0, "disagree": 2}, "on_each_pair's_order": {"agree": 1, "disagree": 0}, "mean_difference": 0.855, "mean_absolute_difference_as_percent_of_the_mean_size": 131.5, "mean_absolute_difference_in_changes_between_members_as_percent_of_their_mean_size": 58.3}}}, {"quantity": "the adsorption energy, in eV", "methods_and_checks": [{"for": ["(001)-2×1"], "about": "Plane-wave PAW DFT on slabs in the DFT code, with no zero-point terms. A learned potential proposed the structures, r²SCAN+rVV10 converged them, and any other method is a single point on those. This sort of step hasn't been checked against measurements. Where 17 of our saddles' energies from the gas were set against experiments, mostly for small molecules on silicon and metals, r²SCAN+rVV10 was off by 0.38 eV on average (70% of their mean size), and too low in 16. On the same structures the error was 0.30 eV (55%) in rev-vdW-DF2, 0.28 eV (51%) in RPBE. RPBE has no dispersion term, so can put a state that dispersion binds, as it does a large adsorbed molecule, far too high. The methods' agreement is therefore also counted without it."}, {"for": ["(111)"], "about": "Plane-wave PAW DFT on slabs in the DFT code, with no zero-point terms. A learned potential proposed the structures, r²SCAN+rVV10 converged them, and any other method is a single point on those. This sort of step hasn't been checked against measurements. Where 17 of our saddles' energies from the gas were set against experiments, mostly for small molecules on silicon and metals, r²SCAN+rVV10 was off by 0.38 eV on average (70% of their mean size), and too low in 16. On the same structures the error was 0.30 eV (55%) in rev-vdW-DF2, 0.28 eV (51%) in RPBE. RPBE has no dispersion term, so can put a state that dispersion binds, as it does a large adsorbed molecule, far too high. The methods' agreement is therefore also counted without it. A value “on a cluster” is a hybrid's on the slab, corrected to the named method on a cluster that is cut from it, and so isn't independent of that hybrid's."}], "members": [{"member": "(001)-2×1", "note": "Its own record lists a doubt.", "r²SCAN+rVV10": -1.45, "HSE06-D3(BJ)": -1.45, "rev-vdW-DF2": -1.3, "RPBE": -0.5, "ωB97M-V": -1.21}, {"member": "(111)", "note": "Its own record lists a doubt. In its adsorbed state a bond of the surface's own has already changed.", "r²SCAN+rVV10": -0.95, "HSE06-D3(BJ)": -0.97, "rev-vdW-DF2": -0.96, "RPBE": -0.2, "ωB97M-V on a cluster": -0.65}], "agreement": {"margin": 0.03, "all methods but RPBE and ωB97M-V on a cluster": {"on_each_member's_sign": {"agree": 2, "disagree": 0}, "on_each_pair's_order": {"agree": 1, "disagree": 0}}, "all methods": {"on_each_member's_sign": {"agree": 2, "disagree": 0}, "on_each_pair's_order": {"agree": 1, "disagree": 0}}, "HSE06-D3(BJ) against r²SCAN+rVV10": {"on_each_member's_sign": {"agree": 2, "disagree": 0}, "on_each_pair's_order": {"agree": 1, "disagree": 0}, "mean_difference": -0.01, "mean_absolute_difference_as_percent_of_the_mean_size": 0.8, "mean_absolute_difference_in_changes_between_members_as_percent_of_their_mean_size": 4.0}, "rev-vdW-DF2 against r²SCAN+rVV10": {"on_each_member's_sign": {"agree": 2, "disagree": 0}, "on_each_pair's_order": {"agree": 1, "disagree": 0}, "mean_difference": 0.07, "mean_absolute_difference_as_percent_of_the_mean_size": 6.7, "mean_absolute_difference_in_changes_between_members_as_percent_of_their_mean_size": 32.0}, "RPBE against r²SCAN+rVV10": {"on_each_member's_sign": {"agree": 2, "disagree": 0}, "on_each_pair's_order": {"agree": 1, "disagree": 0}, "mean_difference": 0.85, "mean_absolute_difference_as_percent_of_the_mean_size": 70.8, "mean_absolute_difference_in_changes_between_members_as_percent_of_their_mean_size": 40.0}}}, {"quantity": "the reaction energy, in eV", "methods_and_checks": [{"for": ["(001)-2×1"], "about": "Plane-wave PAW DFT on slabs in the DFT code, with no zero-point terms. A learned potential proposed the structures, r²SCAN+rVV10 converged them, and any other method is a single point on those. This sort of step hasn't been checked against measurements. Where 17 of our saddles' energies from the gas were set against experiments, mostly for small molecules on silicon and metals, r²SCAN+rVV10 was off by 0.38 eV on average (70% of their mean size), and too low in 16. On the same structures the error was 0.30 eV (55%) in rev-vdW-DF2, 0.28 eV (51%) in RPBE. RPBE has no dispersion term, so can put a state that dispersion binds, as it does a large adsorbed molecule, far too high. The methods' agreement is therefore also counted without it."}, {"for": ["(111)"], "about": "Plane-wave PAW DFT on slabs in the DFT code, with no zero-point terms. A learned potential proposed the structures, r²SCAN+rVV10 converged them, and any other method is a single point on those. This sort of step hasn't been checked against measurements. Where 17 of our saddles' energies from the gas were set against experiments, mostly for small molecules on silicon and metals, r²SCAN+rVV10 was off by 0.38 eV on average (70% of their mean size), and too low in 16. On the same structures the error was 0.30 eV (55%) in rev-vdW-DF2, 0.28 eV (51%) in RPBE. RPBE has no dispersion term, so can put a state that dispersion binds, as it does a large adsorbed molecule, far too high. The methods' agreement is therefore also counted without it. A value “on a cluster” is a hybrid's on the slab, corrected to the named method on a cluster that is cut from it, and so isn't independent of that hybrid's."}], "members": [{"member": "(001)-2×1", "note": "Its own record lists a doubt.", "r²SCAN+rVV10": -2.38, "HSE06-D3(BJ)": -2.39, "rev-vdW-DF2": -2.05, "RPBE": -1.6, "ωB97M-V": -2.17}, {"member": "(111)", "note": "Its own record lists a doubt.", "r²SCAN+rVV10": -2.35, "HSE06-D3(BJ)": -2.39, "rev-vdW-DF2": -2.07, "RPBE": -1.57, "ωB97M-V on a cluster": -2.13}], "agreement": {"margin": 0.03, "all methods but RPBE and ωB97M-V on a cluster": {"on_each_member's_sign": {"agree": 2, "disagree": 0}, "on_each_pair's_order": {"agree": 0, "disagree": 0, "too_close_to_tell": 1}}, "all methods": {"on_each_member's_sign": {"agree": 2, "disagree": 0}, "on_each_pair's_order": {"agree": 0, "disagree": 0, "too_close_to_tell": 1}}, "HSE06-D3(BJ) against r²SCAN+rVV10": {"on_each_member's_sign": {"agree": 2, "disagree": 0}, "on_each_pair's_order": {"agree": 0, "disagree": 0, "too_close_to_tell": 1}, "mean_difference": -0.025, "mean_absolute_difference_as_percent_of_the_mean_size": 1.1, "mean_absolute_difference_in_changes_between_members_as_percent_of_their_mean_size": null}, "rev-vdW-DF2 against r²SCAN+rVV10": {"on_each_member's_sign": {"agree": 2, "disagree": 0}, "on_each_pair's_order": {"agree": 0, "disagree": 0, "too_close_to_tell": 1}, "mean_difference": 0.305, "mean_absolute_difference_as_percent_of_the_mean_size": 12.9, "mean_absolute_difference_in_changes_between_members_as_percent_of_their_mean_size": null}, "RPBE against r²SCAN+rVV10": {"on_each_member's_sign": {"agree": 2, "disagree": 0}, "on_each_pair's_order": {"agree": 0, "disagree": 0, "too_close_to_tell": 1}, "mean_difference": 0.78, "mean_absolute_difference_as_percent_of_the_mean_size": 33.0, "mean_absolute_difference_in_changes_between_members_as_percent_of_their_mean_size": null}}}]}